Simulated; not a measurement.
{"formula": "CaFe4Sb12", "space_group": "Im-3", "property": "sound speeds, the Debye temperature, and rough estimates of the thermal conductivity", "method": {"name": "Christoffel's equation for sound, starting from the crystal as relaxed in PBEsol", "program": "dft", "run_in": "PBEsol", "by_quantity": ["Debye temperature, longitudinal speed of sound, transverse speed of sound: PBEsol, from the elastic constants"], "in_general": "The elastic constants, from strained cells in the ground state's own method, give the speeds and the Debye temperature. Cahill's model gives the conductivity of a glass, and Slack's formula a rough one for the crystal, with no scattering calculated and the anharmonicity guessed from Poisson's ratio. In our test on 51 measured crystals, with r²SCAN's elastic constants, Slack's was typically off by a factor of 2.6, either way. The ground state's own program gives the stresses. Our own scripts fit the elastic constants to them, and apply the published formulas."}, "values": {"longitudinal_sound_speed_of_a_polycrystal_in_km/s": 4.63, "shear_sound_speed_of_a_polycrystal_in_km/s": 2.61, "Debye_mean_of_the_sound_speeds_in_km/s": 2.87, "highest_sound_speed_in_any_direction_in_km/s": 5.07, "lowest_sound_speed_in_any_direction_in_km/s": 2.28, "acoustic_impedance_of_a_polycrystal_in_MRayl": 35.6, "Debye_temperature_from_the_elastic_constants_in_K": 306, "least_lattice_thermal_conductivity_at_300_K_by_Cahill's_model_in_W/(m_K)": 0.65, "lattice_thermal_conductivity_at_300_K_by_Slack's_formula_in_W/(m_K)": null}, "structure": {"cell": {"a": 9.063}, "sites": [["Ca", "2a", 0, 0, 0], ["Fe", "8c", 0.25, 0.25, 0.25], ["Sb", "24g", 0, 0.1623, 0.3342]], "relaxed_in": "PBEsol", "starting_structure": "a calculated one from the Materials Project"}, "notes_on_the_results": {"notes": ["Sound, from the elastic constants by the DFT code's PBEsol: in a polycrystal 4.63 km/s lengthwise and 2.61 in shear, from a bulk modulus of 95.0 GPa, a shear modulus of 52.4 GPa and a density of 7.69 g/cm³. Its acoustic impedance is 35.6 MRayl.", "The three waves' speeds in km/s are 5.07, 2.28 and 2.28 along a. Over all directions they range from 2.28 to 5.07.", "Debye temperature: 306 K, from a mean speed of 2.87 km/s, which is over the single crystal's directions and weights the slowest waves most.", "Cahill's model gives 0.65 W/(m K) at 300 K for the conductivity that its lattice would have as a glass, which is roughly the least that it could have.", "In PBEsol it is a metal, whose electrons carry and scatter heat, so Slack's estimate is left out."]}, "run_times": {"this_calculation": ["PBEsol relaxation in a fixed cell for the elastic constants, 3 runs (17 atoms, 9×9×9 k-mesh, spin-polarised): from 54 s (3 steps) to 9.0 min (5 steps) on 16 vCPUs (AMD EPYC), summing to 17 min."]}}